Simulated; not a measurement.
{"formula": "ThIBr", "space_group": "P2_1/m", "property": "relaxed structure and formation energy", "method": {"name": "r²SCAN+rVV10", "program": "dft", "known_error": "On layered crystals in our tests, it missed measured formation enthalpies by 0.08 eV per atom and volumes by 1.9% on average. Its competing phases and elements may have used any of our builds. Put on one zero, their energies agreed within 0.13 meV per atom in nine of ten, but about one magnetic run in fifty ended in another state."}, "notes": ["In our tests the cohesive energies of Th to Cm missed by up to 1 eV per atom.", "The formation energy is relative to fcc Th, solid I₂ and solid Br₂.", "Thorium has no stable isotope, so this crystal is radioactive.", "r²SCAN+rVV10 can choose the wrong magnetic order, or give one to a crystal that really has none."], "structure": {"cell": {"a": 6.578, "b": 3.823, "c": 7.965, "beta": 91.93}, "sites": [["Th", "2e", 0.2467, 0.25, 0.5011], ["I", "2e", 0.5973, 0.25, 0.7933], ["Br", "2e", 0.9067, 0.25, 0.2322]], "relaxed_in": "r²SCAN+rVV10", "before_relaxation": {"source": "a calculated one from the Alexandria database", "space_group": "P2_1/m", "cell": {"a": 6.586, "b": 3.841, "c": 8.884, "beta": 92.04}, "sites": [["Th", "2e", 0.2477, 0.25, 0.4998], ["I", "2e", 0.5973, 0.25, 0.7636], ["Br", "2e", 0.9039, 0.25, 0.2624]]}}, "values": {"formation_energy_eV_per_atom": -1.455, "cohesive_energy_eV_per_atom": 4.55, "band_gap_eV": 0.41, "gap_is_direct": false, "least_direct_gap_eV": 0.46, "density_g_per_cm3": 7.28, "volume_Å3_per_atom": 33.37, "magnetic_order": "antiferromagnetic", "kind_of_order_is_decided_in_this_method": false, "net_moment_μB_per_formula_unit": 0.0, "dimensions_of_bonding": 2, "is_polar": false, "nearest_neighbours_Å": {"Th–Br": 3.04, "Th–I": 3.22}, "neighbours": {"Th": "3 Br (1 at 3.04 and 2 at 3.05 Å), 3 I at 3.22 Å and 6 Th (2 at 3.77, 2 at 3.82 and 2 at 3.84 Å)", "I": "3 Th at 3.22 Å", "Br": "3 Th (1 at 3.04 and 2 at 3.05 Å)"}, "energy_above_hull_meV_per_atom": null}, "notes_on_the_results": {"notes": ["A learned potential took the first steps in at least one of the crystal's relaxations, and DFT finished the one that gave this structure. No distortion of lower symmetry was looked for, except any that an order of spins or orbitals brings, so the crystal may be unstable against one.", "The energy above the hull has no value, since the competing phases weren't searched for spins that no one atom holds, which could lower them too. Nor were the elements, so the formation energy may be too low.", "Through its 3 I and 3 Br, Th shares edges with 6 Th.", "The strongest bonds, judged by their lengths, form layers, and the shortest contact between those is I–Br at 3.99 Å.", "The magnetic order is undecided, since the lowest states are too close to rank with confidence. The spin density's absolute value adds up to 0.87 μB per formula unit, and the moments within atomic spheres, without their signs, to 0.04. Before it's relaxed, this state lies 23 meV per atom below the one without spin. Another pattern of the spins is too close in energy to rank, so the pattern is in doubt, and with it the bands near the Fermi level. DFT often gives a crystal a spread spin that the real one lacks, so that spin, and any gap that it opens, may not be real.", "The lowest ferrimagnetic state lies 0.5 meV per atom above this one, with the full k-points and before either is relaxed.", "Its gap is called direct or indirect in the zone of the magnetic cell, which is twice as large as the crystal's primitive cell and folds its bands. The calculation leaves out spin–orbit coupling, which may narrow or close its gap. In our tests on 207 iodides, it took 0.2 eV off the gap in the median, and up to 0.5.", "Its bands and formation energy have no values with spin–orbit coupling, since the run with it ended with other moments than the run without, which may or may not be the coupling's doing."]}, "run_times": {"relaxation_and_ground_state": ["The learned potential PET-MAD, first guess at the structure, which DFT may not use (6 atoms): 13 s on 4 vCPUs (Intel Xeon).", "r²SCAN+rVV10 single point, 9 runs (6 atoms): from 8 s (96 k-points, light settings) to 44 s (96 k-points, spin-polarised, light settings) on 4 vCPUs (Intel Xeon), summing to 3.6 min.", "r²SCAN+rVV10 single point, 4 runs (12 atoms, spin-polarised, light settings): from 8 s to 21 s (both of those: 48 k-points) on 16 vCPUs (Intel Xeon), summing to 54 s.", "r²SCAN+rVV10 relaxation, 3 runs (6 atoms): from 11 s (192 k-points, 7 steps) to 30 s (448 k-points, 7 steps) on 16 vCPUs, summing to 60 s.", "r²SCAN+rVV10 relaxation, 3 runs (6 atoms): from 16 s (54 k-points, 6 steps) to 22 s (48 k-points, 9 steps) on 4 vCPUs (Intel Xeon), summing to 54 s.", "r²SCAN+rVV10 single point, 3 runs (12 atoms, 240 k-points, spin-polarised): 57 s to 2.4 min each on 16 vCPUs (Intel Xeon), summing to 4.4 min.", "r²SCAN+rVV10 single point, 24 runs: from 16 s (6 atoms, 96 k-points, light settings) to 2.6 min (6 atoms, 480 k-points, spin-polarised) on 4 vCPUs (Intel Xeon), summing to 26 min.", "r²SCAN+rVV10 relaxation, 2 runs (12 atoms, spin-polarised): 70 s (100 k-points, 7 steps) and 95 s (240 k-points, 3 steps) on 16 vCPUs (Intel Xeon).", "r²SCAN+rVV10 relaxation (12 atoms, 48 k-points, spin-polarised, 5 steps): 83 s on 4 vCPUs (Intel Xeon).", "r²SCAN+rVV10 single point with band energies, 3 runs (12 atoms, 240 k-points, spin-polarised): from 52 s (bands at 45 k-points) to 2.4 min (bands at 76 k-points) on 16 vCPUs (Intel Xeon), summing to 5.2 min.", "r²SCAN+rVV10 single point with band energies (12 atoms, 32 k-points, bands at 18 k-points, spin-polarised): 71 s on 4 vCPUs (Intel Xeon).", "r²SCAN+rVV10+SOC single point with band energies (12 atoms, 32 k-points, bands at 18 k-points): 20 min on 4 vCPUs (Intel Xeon).", "Together these used 7.4 vCPU-hours."]}}